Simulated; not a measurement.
{"formula": "Ag3CrF6", "space_group": "R-3c", "property": "orbital make-up of the electronic states", "method": {"name": "r²SCAN+U (U = 1 eV on Cr), with Löwdin's projections of the states", "program": "our DFT code", "known_error": "In our tests on eleven compounds of Cr to Ni, VASP's U, which acts on other orbitals than our DFT code's, gave the d states 1 to 9 points more of the valence edge, in one made the lowest empty state another band's, and moved the d states' centre up by up to 0.4 eV and the anion's p down by up to 0.6 in the five where those were compared, while another choice of orbitals often changes a share by 10 to 60% of itself."}, "notes": ["Our DFT code projects the states on free atoms' orbitals, made orthogonal by Löwdin's method, and our own script averages over energy, so counts and shares are approximate.", "A shell's centre is the mean energy of the middle 80% of its filled states, over all its element's atoms, and its marks are the means around their 10% and 90% points. Its count includes its share of the bonds, so a formally empty shell has one too.", "What a shell has below the lowest energy that is counted, as in the 2s bands of N, O and F, is left out, so its count can be short.", "Energies are from the valence-band top, and states are counted down to −12 eV. A shell may have gaps between its marks, so its centre is a mean and needn't be a level. Weight in a distant band can pull a mark far out, and the centre too.", "The U lowers the filled states of the shell that it acts on and raises the empty ones, so these figures depend on its size.", "The shares of the highest filled and the lowest empty state are means over any states that are degenerate with them. Those within 0.3 eV can differ, since a flatter band nearby can outweigh that state.", "The remaining notes are on the crystal's structure and ground state.", "In our tests on five chlorides and bromides, the gap in r²SCAN with a U was up to 1.5 eV too narrow. We have tested no fluoride, whose gap may be several eV too narrow.", "r²SCAN+U can choose the wrong magnetic order, or give one to a crystal that really has none."], "caution": "Some of these results are doubtful; see the notes after them.", "structure": {"cell": {"a": 9.554, "c": 11.011}, "sites": [["Ag", "18e", 0.3476, 0, 0.25], ["Cr", "6b", 0, 0, 0], ["F", "36f", 0.0312, 0.1807, 0.4038]], "relaxed_in": "r²SCAN+U (U = 1 eV on Cr)", "starting_structure": "a calculated one from the Alexandria database"}, "values": {"filled_shells": {"Ag 4d": {"electrons_per_atom": 10.0, "centre_eV": -0.82, "lower_mark_eV": -2.3, "upper_mark_eV": -0.4}, "Cr 3d": {"electrons_per_atom": 3.9, "centre_eV": -2.32, "lower_mark_eV": -5.4, "upper_mark_eV": -0.1}, "F 2p": {"electrons_per_atom": 5.7, "centre_eV": -4.1, "lower_mark_eV": -5.3, "upper_mark_eV": -1.9}}, "shares_within_0.3_eV_of_the_valence_band_top_percent": {"Ag 4d": 51, "Cr 3d": 23, "F 2p": 23, "the rest": 2}, "shares_within_0.3_eV_of_the_conduction_band_bottom_percent": {"F 2p": 5, "Ag 4d": 1, "the rest": 95}, "shares_of_the_highest_filled_state_percent": {"Ag 4d": 36, "Cr 3d": 33, "F 2p": 26, "the rest": 5}, "shares_of_the_lowest_empty_state_percent": {"F 2p": 3, "Ag 4d": 1, "the rest": 96}, "other_spins_edge_below_the_valence_band_top_eV": 0.23, "other_spins_edge_above_the_conduction_band_bottom_eV": 0.05, "top_and_bottom_have_opposite_spins": false}, "ground_state": {"method": "r²SCAN+U", "program": "our DFT code", "energy_above_hull_meV_per_atom": 26, "magnetic_order": "ferromagnetic", "kind_of_order_is_decided_in_this_method": false}, "notes_on_the_results": {"notes": ["The rest of the states lies in shells that aren't named, such as most elements' outer s, or in no orbital, as between the atoms. At the conduction-band bottom it is so large that the named shells are a poor description. Most metals' empty p shells aren't projected on, so their neighbours' counts and shares take in part of that weight.", "The remaining notes are on the crystal's structure and ground state.", "The magnetic order is undecided, since the lowest states are too close to rank with confidence.", "The gap depends on the order: in r²SCAN+U and on the same k-points, another state, with opposed spins and no net moment, has a gap that is 0.06 eV wider."]}, "run_times": {"this_property": ["Our DFT code, r²SCAN+U single point with density of states (20 atoms, 4×4×4 k-mesh, 9×9×9 k-mesh for the density of states, spin-polarised): 51 s on 16 vCPUs (AMD EPYC)."]}}